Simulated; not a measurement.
{"formula": "IrSF", "space_group": "R3m", "property": "refractive index and optical absorption", "method": {"name": "r²SCAN with spin–orbit coupling, by independent particles, with the shift that would give HSE06's gap without the coupling, and without excitons, local fields or phonons", "program": "dft", "known_error": "In our tests it missed 15 measured gaps of compounds of Tl, Pb or Bi by 0.4 eV on average, mostly too low, and eight refractive indices were 4% too high."}, "notes": ["Each transition is smeared by 0.1 eV, which limits how well an onset is placed.", "Local fields would lower the index and the absorption most for light polarised perpendicular to its layers. In our tests on four layered semiconductors, that index less the one within the layers was 0.2 to 0.6 too high, so a large birefringence may be half the real one, and a small one many times too small or of the wrong sign.", "The onsets share the error of HSE06's gap. We have no test on such crystals, and in our tests on nine compounds of Pd, Pt or Ir without moments, none an oxide, fluoride or chloride, HSE06 missed the measured gap by 0.3 eV on average, either way.", "The remaining notes are on the crystal's structure and ground state.", "In our tests on compounds of Rh, Ir, Pd, Pt or Au with oxygen or a halogen, the gap in r²SCAN+rVV10 was typically 30 to 50% narrower than HSE06's, which may itself be too wide.", "With spin–orbit coupling a gap in r²SCAN+rVV10 is usually too narrow, so it needn't be nearer the real one than the gap without."], "caution": "Some of these results are doubtful; see the notes after them.", "values": {"refractive_index_at_long_wavelengths": 2.77, "electronic_permittivity": 7.68, "refractive_index_at_589_nm": 3.06, "refractive_index_at_589_nm_by_polarisation": {"across c": 3.36, "along c": 2.35}, "birefringence_at_long_wavelengths": 0.767, "birefringence_at_589_nm": 1.015, "abbe_number": null, "onset_of_direct_absorption_at_1_per_μm_eV": 2.75, "onset_above_band_gap_eV": 0.72, "onset_of_direct_absorption_at_10_per_μm_eV": 2.95, "direct_absorption_at_589_nm_per_μm": 0, "efficiency_of_an_ideal_solar_cell_0.5_μm_thick_by_direct_absorption_percent": 5.3}, "structure": {"cell": {"a": 3.341, "c": 14.657}, "sites": [["Ir", "3a", 0, 0, 0], ["S", "3a", 0, 0, 0.2557], ["F", "3a", 0, 0, 0.7481]], "relaxed_in": "r²SCAN+rVV10", "starting_structure": "a calculated one from the Alexandria database"}, "ground_state": {"method": "r²SCAN+rVV10", "program": "dft", "energy_above_hull_meV_per_atom": 31, "magnetic_order": "none"}, "notes_on_the_results": {"notes": ["Every transition is moved up by 0.92 eV, which without the coupling would make the least direct gap 3.30 eV, as in HSE06. The coupling narrows r²SCAN's least direct gap by 0.55 eV, to 1.83 eV, which the shift makes 2.75 eV. It narrows r²SCAN's band gap by 0.31 eV, and the same change turns the 2.34 eV in HSE06 into 2.04 eV.", "The polarisations' onsets lie close together: their spread, from where one reaches 1 per μm to where all do, is 0.01 eV.", "Up to 10 eV, the mean ε₂, smoothed by 0.1 eV, has peaks of 9.7 at 3.4 eV, 12 at 4.5 eV, 6.9 at 7.7 eV and 11 at 8.5 eV.", "The mean index rises by 0.3417 from 656 to 486 nm, for an Abbe number of 6.0, which doesn't count, since with phonons the crystal would absorb some of that light across its indirect gap.", "Sunlight (AM1.5G) offers 13.7 mA/cm² above the band gap of 2.04 eV, of which a film 500 nm thick on a mirror, with no reflection at its front, absorbs 3.4 by direct transitions. With only the radiative loss of a perfect absorber with that gap, a film's efficiency would be 5.3%. With so indirect a gap a real film also absorbs with a phonon's help, as silicon does, and could be far more efficient.", "Without the coupling, by the same functional and shift, absorption would reach 1 per μm at 3.30 eV, which is 0.96 eV above its band gap of 2.34 eV; the index at 589 nm would be 3.01; a film's efficiency would be 1.5%."]}, "run_times": {"this_property": ["r²SCAN single point, 2 runs (3 atoms): 4 s (196 k-points) and 6 s (864 k-points) on 4 vCPUs (AMD EPYC).", "r²SCAN single point with band energies, 3 runs (3 atoms, 196 k-points): from 5 s (bands at 27 k-points) to 6 s (bands at 151 k-points) on 4 vCPUs (AMD EPYC), summing to 16 s.", "HSE06 single point with band energies (3 atoms, 320 k-points, bands at 5 k-points): 13 s on 16 vCPUs (AMD EPYC).", "r²SCAN+SOC single point with band energies (3 atoms, 196 k-points, with a search for the band edges over many further k-points): 9 s on 4 vCPUs (AMD EPYC).", "r²SCAN+SOC single point with independent-particle optics (3 atoms, 320 k-points, 69,120-point k-mesh for the optics, 62 bands): 3.8 min on 16 vCPUs (AMD EPYC).", "r²SCAN single point with independent-particle optics (3 atoms, 320 k-points, 69,120-point k-mesh for the optics, 31 bands): 39 s on 16 vCPUs (AMD EPYC).", "r²SCAN single point with independent-particle optics (3 atoms, 432 k-points, 31 bands, k·p interpolation between the k-points): 17 s on 4 vCPUs (AMD EPYC).", "Together these used 78 vCPU-minutes."]}}